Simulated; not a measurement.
{"formula": "MnFe2PtN", "space_group": "P4/mmm", "property": "band gap", "method": {"name": "HSE06, without phonons or spin–orbit coupling", "program": "dft", "known_error": "In our tests HSE06 left no gap in two magnets that are measured to have one of about 1 eV or more."}, "notes": ["The calculation keeps the crystal's symmetry, so it could miss a gap that needs orbitals or charges to order, or atoms to pair.", "Spin–orbit coupling, which is left out, can open a gap in a partly filled 4d or 5d shell.", "The remaining notes are on the crystal's structure and ground state.", "r²SCAN can give a metal moments that are too large, or that the real one lacks, and can choose the wrong order."], "values": {"band_gap_eV": 0.0}, "structure": {"cell": {"a": 3.845, "c": 3.991}, "sites": [["Mn", "1a", 0, 0, 0], ["Fe", "2e", 0, 0.5, 0.5], ["Pt", "1c", 0.5, 0.5, 0], ["N", "1b", 0, 0, 0.5]], "relaxed_in": "r²SCAN", "starting_structure": "a calculated one from the Alexandria database"}, "ground_state": {"method": "r²SCAN", "program": "dft", "energy_above_hull_meV_per_atom": 42, "band_gap_eV": 0.0, "band_gap_with_spin_orbit_eV": 0.0, "magnetic_order": "ferromagnetic"}, "notes_on_the_results": {"notes": ["Neither spin has a gap at the Fermi level in HSE06."]}, "run_times": {"this_property": ["HSE06 single point with band energies, 2 runs (5 atoms, 250 k-points, bands at 8 k-points, spin-polarised): 3.0 to 5.5 min each on 16 vCPUs (AMD EPYC).", "PBEsol+U single point, 2 runs (5 atoms, 54 k-points, spin-polarised): 5 to 19 s each on 4 vCPUs (AMD EPYC).", "PBEsol+U search for the lowest filling of the orbitals (5 atoms, 54 k-points, spin-polarised, light settings): 47 s on 4 vCPUs (AMD EPYC).", "Together these used 2.4 vCPU-hours."]}}